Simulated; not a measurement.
{"film": "amorphous HfAl₂O₅", "guest": "Co", "method": "Plane-wave PAW DFT in our DFT code, at Γ, in fixed periodic cells with one added atom of the guest. Many starts were proposed by a learned potential, and r²SCAN found every structure here, with a cutoff of 330 eV, coarse grids and a held total spin. Energies are single points at those structures, with a free spin and the program's search for lower electronic states, in r²SCAN, r²SCAN+rVV10 and PBEsol at 570 eV, and in HSE06 and DD-PBE0 at 510 eV. (The cutoffs are smooth, and the program's warnings quote their upper ends, 10% higher.) Another method may prefer another site, spin or path than r²SCAN's. DD-PBE0 is PBE0 with 1/ε∞ of exact exchange, here 0.3. A full shell with a wide gap was tested for a magnetic state only in r²SCAN. There is no spin–orbit coupling, and no thermal or zero-point term. A cell's highest filled and lowest empty Kohn–Sham levels are given where they lie at the guest, shifted for its images, which can put them outside the gap.", "cells": "The film is modelled by 6 periodic cells, with no surface, which were chosen from 8 for a low energy and a wide gap. First the learned potential PET-MAD-S 1.6 quenched them from the melt at a median rate of about 70 K/ps, with springs to keep hot anions from pairing. r²SCAN, in an earlier build of our DFT code, then aged each by keeping whichever of over 100 local disturbances lowered it, and r²SCAN+rVV10 relaxed it to zero stress. This record uses 2 of them.", "check_against_measurements": "We found no measured energy of solution or charge level to check these against. Ten ions' bonds in silica, two silicate glasses and As₂Se₃ were a mean of 3.7% from those in X-ray absorption, and mostly too long, which missed our mark of 3%. The measured ions have compensating charges nearby, which these lack, and six are in a glass of another composition.", "known_errors": "Cells scatter by a median 0.14 eV, and in 10 trials another seed's first search moved the stablest energy by a mean of 0.15 eV (each about 6% of a typical one), and at worst by 0.65 eV. In cells four times as large, 9 energies at charge +1 moved by a mean of 0.02 eV (about 1%), 16 at +2 by 0.10 eV (2%), and 10 at higher charges by 0.25 eV (5%), and at worst by 0.53 eV. About a tenth of charged sites have a potential that is centred away from the guest, and can be further off. VASP's r²SCAN, at the same structures, differed from 21 energies of solution by a mean of 0.04 eV (1.5%). A search twice as hard found a site over 0.1 eV lower for 16 of 81 charges, and ended that much higher for 3. Real films have rarer and deeper sites, and other defects, than a few small cells do, and their density may differ.", "film_alone": {"atoms_in_a_cell": {"Al": 28, "Hf": 14, "O": 70}, "density_g_per_cm3": 5.83, "r²SCAN_permittivity_at_Γ_as_a_median_of_three_cells": {"static": 13.56, "optical": 3.38}, "gap_at_Γ_eV": {"r²SCAN": 4.77, "r²SCAN+rVV10": 4.72, "PBEsol": 4.12, "HSE06": 5.89, "DD-PBE0": 7.15}}, "definitions": "An energy of solution is that of moving one atom from its own crystal (ferromagnetic hcp Co, relaxed in each semilocal method on a dense mesh), or from the vacuum, to the lowest site found in a cell. Any electrons go to or from the middle of that method's gap. A real contact sets another Fermi level, and each eV higher adds the charge × 1 eV, so a negative energy needn't mean that the metal dissolves. A charge is the whole cell's, and needn't be the guest's oxidation state. Its images are corrected by Kumagai and Oba's scheme. Charges from −1 to +3 were tried. A learned potential relaxed over 100 starts in a cell, in its voids and its bonds, and at each charge r²SCAN relaxed the lowest few and some others. In cell 1 r²SCAN also started from low sites found there for Ga, Hf, Ir and Fe. In cell 2 r²SCAN also started from low sites found there for Ta, Ru, Ti, Co and Zn. The guest replaces no atom, so a slow reaction with the film could end lower. A charge has values only if r²SCAN leaves no loose electron, hole or spin in the film in at least half of the cells, though the film's own bonds may take up or give a pair of electrons. A level under 0 or over the gap lies in a band. Two of the film's atoms count as bonded up to 0.33 Å over their covalent radii's sum, unless both are Si, Ge, B or P and they share two or more N, O or C neighbours. A bond is listed as broken or made only if their distance also changes by over 0.5 Å, and a metal's contacts with metals, Si or Ge aren't listed.", "stablest_charge_at_mid-gap": {"r²SCAN": "+2", "r²SCAN+rVV10": "+2", "PBEsol": "+1", "HSE06": "+2", "DD-PBE0": "+2"}, "its_mean_energy_of_solution_eV": {"from_the_free_atom": {"r²SCAN": -4.25, "r²SCAN+rVV10": -4.65, "PBEsol": -4.62, "HSE06": -4.18, "DD-PBE0": -4.35}}, "references'_moments_μB": {"the_free_atom": 3.0, "an_atom_of_its_crystal": {"r²SCAN": 1.8, "r²SCAN+rVV10": 1.7, "PBEsol": 1.6}}, "mean_charge_levels_over_the_valence_edge_eV": {"r²SCAN": {"+3/+2": 1.6, "+2/+1": 2.67, "+1/0": 3.44, "0/−1": 4.16}, "r²SCAN+rVV10": {"+3/+2": 1.59, "+2/+1": 2.65, "+1/0": 3.44, "0/−1": 4.14}, "PBEsol": {"+3/+2": 1.68, "+2/+1": 1.86, "+1/0": 2.8, "0/−1": 3.55}, "HSE06": {"+3/+2": 1.99, "+2/+1": 3.86, "+1/0": 4.43, "0/−1": 5.18}, "DD-PBE0": {"+3/+2": 2.57, "+2/+1": 4.72, "+1/0": 5.21, "0/−1": 6.0}}, "methods_agree_on": {"the_stablest_charge": false, "the_sign_from_its_crystal": true, "the_sign_from_the_free_atom": true}, "by_charge": {"−1": {"mean_from_its_crystal_eV": {"r²SCAN+rVV10": 3.39, "PBEsol": 3.43}, "mean_from_the_free_atom_eV": {"r²SCAN+rVV10": -1.5, "PBEsol": -2.39, "HSE06": 0.45, "DD-PBE0": 0.86}, "r²SCAN_lowest_sites": {"cell 1": {"charge_correction_in_that_eV": 0.15, "film's_bonds_changed": {"broken": {"Al–O": 10, "Hf–O": 5}, "made": {"Al–O": 5, "Hf–O": 6}}, "neighbours_Å": "O 2.11, O 2.12, O 2.24, O 2.39, Al 2.57, Hf 2.59", "guest's_Bader_charge_e": -0.21, "cell's_moment_μB": 2.0, "guest's_Hirshfeld_moment_μB": 1.83, "highest_filled_level": {"over_the_film's_valence_edge_eV": 3.83, "share_on_the_guest": 0.35}, "atoms_within_3.6_Å_of_the_guest_xyz": "O -0.13 -1.76 -1.15; O -0.07 0.70 -2.00; O 2.06 -0.87 -0.08; O 0.28 1.11 2.10; Al -1.85 1.05 -1.44; Hf -1.80 0.93 1.61; Al 0.67 2.27 -1.20; Al -1.83 -1.93 -0.75; Al 1.46 -2.48 -0.72; Al 0.40 -0.94 -2.83; Al 0.47 -0.44 3.02; O 2.40 1.73 -0.89; O 0.29 3.11 0.37; O -2.74 -0.60 -1.52; O -1.48 -0.76 2.79; O -1.84 -2.67 0.81; O 0.57 -2.21 2.52; O -2.86 1.94 -0.11; O -0.97 2.97 -1.75; Al 1.08 2.82 1.93"}, "cell 2": {"from_its_crystal_eV": 2.47, "charge_correction_in_that_eV": 0.12, "film's_bonds_changed": {"broken": {"Al–O": 9, "Hf–O": 10}, "made": {"Al–O": 14, "Hf–O": 7}}, "neighbours_Å": "O 1.89, O 1.91, O 2.11, Hf 2.40", "guest's_Bader_charge_e": -0.01, "cell's_moment_μB": 0, "highest_filled_level": {"over_the_film's_valence_edge_eV": 3.19, "share_on_the_guest": 0.78}}}}, "0": {"mean_from_its_crystal_eV": {"r²SCAN": 1.72, "r²SCAN+rVV10": 1.61, "PBEsol": 1.94}, "mean_from_the_free_atom_eV": {"r²SCAN": -2.9, "r²SCAN+rVV10": -3.28, "PBEsol": -3.88, "HSE06": -1.78, "DD-PBE0": -1.57}, "r²SCAN_lowest_sites": {"cell 1": {"from_its_crystal_eV": 2.39, "film's_bonds_changed": {"broken": {"Al–O": 10, "Hf–O": 6}, "made": {"Al–O": 4, "Hf–O": 6}}, "neighbours_Å": "O 2.02, O 2.10, O 2.13, O 2.25, Hf 2.60", "guest's_Bader_charge_e": 0.31, "cell's_moment_μB": 1.0, "guest's_Hirshfeld_moment_μB": 1.41, "highest_filled_level": {"over_the_film's_valence_edge_eV": 3.25, "share_on_the_guest": 0.73}}, "cell 2": {"from_its_crystal_eV": 1.06, "film's_bonds_changed": {"broken": {"Al–O": 9, "Hf–O": 10}, "made": {"Al–O": 14, "Hf–O": 7}}, "neighbours_Å": "O 1.85, O 1.93, O 2.02, Hf 2.62", "guest's_Bader_charge_e": 0.36, "cell's_moment_μB": 1.0, "guest's_Hirshfeld_moment_μB": 1.4, "highest_filled_level": {"over_the_film's_valence_edge_eV": 2.47, "share_on_the_guest": 0.65}, "atoms_within_3.6_Å_of_the_guest_xyz": "O -0.16 -1.79 0.44; O 0.76 1.25 -1.27; O 1.04 1.20 1.26; Hf -2.54 0.49 0.42; Hf 0.94 -0.26 -2.62; Hf -1.54 -2.32 -1.04; O -1.61 2.39 0.81; Hf 1.55 2.69 0.03; O 0.01 -2.03 -2.39; O -2.27 -0.16 2.31; O 2.49 -1.10 1.87; O -2.97 -1.49 0.27; Hf 1.15 -2.52 1.87; O 2.36 -1.64 -1.83; Al 0.98 1.61 2.96"}}}, "+1": {"mean_from_its_crystal_eV": {"r²SCAN+rVV10": 0.53}, "mean_from_the_free_atom_eV": {"r²SCAN+rVV10": -4.36, "PBEsol": -4.62, "HSE06": -3.27, "DD-PBE0": -3.21}, "r²SCAN_lowest_sites": {"cell 1": {"charge_correction_in_that_eV": 0.06, "film's_bonds_changed": {"broken": {"Al–O": 10, "Hf–O": 6}, "made": {"Al–O": 4, "Hf–O": 7}}, "neighbours_Å": "O 1.99, O 2.00, O 2.07, O 2.20", "guest's_Bader_charge_e": 0.86, "cell's_moment_μB": 2.0, "guest's_Hirshfeld_moment_μB": 2.03, "highest_filled_level": {"over_the_film's_valence_edge_eV": 2.45, "share_on_the_guest": 0.81}, "atoms_within_3.6_Å_of_the_guest_xyz": "O 0.68 -1.06 -1.54; O -0.23 -0.10 1.98; O -0.12 1.84 -0.93; O -1.03 -1.91 0.32; O -2.50 0.26 -0.73; Hf 2.27 -1.58 -0.18; O 2.33 1.51 0.49; Al -0.08 -2.09 1.91; Al -1.87 2.11 -0.74; Al -2.66 -1.27 0.05; O 1.70 -1.55 1.88; Al -0.37 -2.78 -1.18; Al 1.52 2.61 -0.99; Hf 1.79 0.85 2.48; O -2.20 2.01 1.10; Al 1.51 -0.10 -2.81; Hf -1.31 1.43 2.90; O 3.08 -0.34 -1.70; O 1.26 -3.28 -0.68"}, "cell 2": {"from_its_crystal_eV": 0.53, "charge_correction_in_that_eV": 0.16, "film's_bonds_changed": {"broken": {"Al–O": 10, "Hf–O": 10}, "made": {"Al–O": 14, "Hf–O": 7}}, "neighbours_Å": "O 1.82, O 1.90, O 1.99, Hf 2.93", "guest's_Bader_charge_e": 0.71, "cell's_moment_μB": 2.0, "guest's_Hirshfeld_moment_μB": 1.91, "highest_filled_level": {"over_the_film's_valence_edge_eV": 1.64, "share_on_the_guest": 0.79}, "lowest_empty_level": {"over_the_film's_valence_edge_eV": 3.57, "share_on_the_guest": 0.69}, "atoms_within_3.6_Å_of_the_guest_xyz": "O -0.34 -1.74 0.39; O 0.65 1.25 -1.27; O 0.89 1.26 1.25; Hf 0.83 -0.19 -2.73; Hf -2.84 0.56 0.39; O -0.17 -1.90 -2.37; O -1.82 2.40 0.68; Hf 1.50 2.73 0.04; O 2.32 -1.06 1.80; Hf -1.73 -2.35 -1.11; Hf 0.99 -2.49 1.82; O -2.47 -0.14 2.26; O 2.21 -1.61 -1.94; O -3.08 -1.43 0.17; Al 0.81 1.64 2.95"}}}, "+2": {"mean_from_its_crystal_eV": {"PBEsol": 1.41}, "mean_from_the_free_atom_eV": {"r²SCAN": -4.25, "r²SCAN+rVV10": -4.65, "PBEsol": -4.41, "HSE06": -4.18, "DD-PBE0": -4.35}, "r²SCAN_lowest_sites": {"cell 1": {"charge_correction_in_that_eV": 0.33, "film's_bonds_changed": {"broken": {"Al–O": 10, "Hf–O": 5}, "made": {"Al–O": 4, "Hf–O": 8}}, "neighbours_Å": "O 1.93, O 2.03, O 2.03, O 2.18, O 2.18", "guest's_Bader_charge_e": 1.32, "cell's_moment_μB": 3.0, "guest's_Hirshfeld_moment_μB": 2.61, "highest_filled_level": {"over_the_film's_valence_edge_eV": 1.0, "share_on_the_guest": 0.83}, "lowest_empty_level": {"over_the_film's_valence_edge_eV": 3.49, "share_on_the_guest": 0.82}, "atoms_within_3.6_Å_of_the_guest_xyz": "O 0.14 1.77 -0.75; O 0.02 -0.22 2.02; O 1.08 -1.11 -1.31; O -0.69 -2.03 0.37; O -2.08 0.10 -0.63; Al -1.61 2.09 -0.61; Al -2.34 -1.42 0.16; O -1.89 1.89 1.21; Al 0.27 -2.18 1.96; O 2.62 1.33 0.62; Al -0.01 -2.92 -1.09; O 2.02 -1.65 1.76; Al 1.80 2.47 -0.83; Al 1.88 -0.24 -2.70; Hf 2.76 -1.82 -0.18; Hf -0.98 1.29 3.00"}, "cell 2": {"charge_correction_in_that_eV": 0.44, "film's_bonds_changed": {"broken": {"Al–O": 1, "Hf–O": 4}, "made": {"Al–O": 2, "Hf–O": 1}}, "neighbours_Å": "O 1.91, O 2.02, O 2.03, O 2.04, O 2.44", "guest's_Bader_charge_e": 1.3, "cell's_moment_μB": 3.0, "guest's_Hirshfeld_moment_μB": 2.6, "highest_filled_level": {"over_the_film's_valence_edge_eV": 0.93, "share_on_the_guest": 0.78}, "lowest_empty_level": {"over_the_film's_valence_edge_eV": 2.95, "share_on_the_guest": 0.83}, "atoms_within_3.6_Å_of_the_guest_xyz": "O 1.57 0.60 0.91; O -1.31 0.00 1.55; O -1.00 0.48 -1.70; O 1.32 -1.30 -0.86; O -1.58 -1.77 -0.55; Al 0.90 -0.68 -2.56; O -1.43 2.55 0.24; O 1.93 0.74 -2.10; Hf 1.24 -2.60 0.77; Al -1.91 1.64 1.67; Al -2.03 1.85 -1.28; Al -2.37 -1.53 1.11; O 0.73 -1.54 2.55; Al -1.95 -1.08 -2.23; Hf 3.14 0.24 -0.46; O -0.41 -1.87 -2.98; Hf 2.36 -0.10 2.68"}}}, "+3": {"mean_from_its_crystal_eV": {"r²SCAN+rVV10": 1.01, "PBEsol": 1.79}, "mean_from_the_free_atom_eV": {"r²SCAN+rVV10": -3.88, "PBEsol": -4.03, "HSE06": -3.23, "DD-PBE0": -3.35}, "r²SCAN_lowest_sites": {"cell 1": {"charge_correction_in_that_eV": 0.83, "film's_bonds_changed": {"broken": {"Al–O": 12, "Hf–O": 4}, "made": {"Al–O": 7, "Hf–O": 5}}, "neighbours_Å": "O 1.84, O 1.87, O 1.88, O 2.00, O 2.04", "guest's_Bader_charge_e": 1.51, "cell's_moment_μB": 2.0, "guest's_Hirshfeld_moment_μB": 1.79, "highest_filled_level": {"over_the_film's_valence_edge_eV": 0.04, "share_on_the_guest": 0.61}, "lowest_empty_level": {"over_the_film's_valence_edge_eV": 1.55, "share_on_the_guest": 0.51}}, "cell 2": {"charge_correction_in_that_eV": 0.64, "film's_bonds_changed": {"broken": {"Al–O": 11, "Hf–O": 14}, "made": {"Al–O": 8, "Hf–O": 14}}, "neighbours_Å": "O 1.82, O 1.86, O 1.87, O 1.97, O 1.97", "guest's_Bader_charge_e": 1.54, "cell's_moment_μB": 2.0, "guest's_Hirshfeld_moment_μB": 1.76, "highest_filled_level": {"over_the_film's_valence_edge_eV": 0.39, "share_on_the_guest": 0.72}, "lowest_empty_level": {"over_the_film's_valence_edge_eV": 2.06, "share_on_the_guest": 0.8}, "atoms_within_3.6_Å_of_the_guest_xyz": "O -1.64 -0.60 0.50; O 1.80 0.47 -0.07; O -0.30 1.19 1.42; O -0.88 1.05 -1.42; O 0.07 -1.60 -1.15; Al -1.36 -0.01 2.25; Al 2.31 0.08 -1.66; Hf -1.75 -2.26 -0.74; O -0.29 -1.48 2.58; Al -0.99 2.74 0.93; Al -0.26 1.56 -2.98; O 1.46 0.85 -2.93; O 2.36 0.19 2.46; Hf -2.93 1.02 -1.62; O -2.67 -1.07 -2.02; Al 3.32 0.55 1.01; O 2.44 -1.64 -1.94; O 0.24 3.52 -0.19; O -2.70 2.35 0.35"}}}}, "doubts": ["Some of these results are doubtful; see the notes after them."], "notes_on_the_results": {"doubts": ["At charge −1 in cell 1, the film ends 0.92 eV lower in r²SCAN once the guest is taken out again, and that gain isn't counted.", "At charge −1, the cells' sites rank quite differently in PBEsol, HSE06 and DD-PBE0 than in r²SCAN, so the mean there is probably too high, and its levels unsure.", "At charge 0 in cell 1, the film ends 0.92 eV lower in r²SCAN once the guest is taken out again, and that gain isn't counted.", "At charge 0, the cells' sites rank quite differently in PBEsol than in r²SCAN, so the mean there is probably too high, and its levels unsure."]}, "run_times": ["the guest's starting places, by geometry alone, 2 runs: 6 to 7 s each on 4 vCPUs (AMD EPYC).", "relaxations with a learned potential, and not DFT, 20 runs (113 atoms): 7 to 23 s each on one shared H100.", "relaxations at each charge, in r²SCAN at the searches' cutoff, in our DFT code, 2 runs (113 atoms): 4,335 to 9,418 s each on 16 vCPUs (Intel Xeon, Intel Xeon 6975P-C).", "relaxations at each charge, in r²SCAN at the searches' cutoff, in our DFT code, 11 runs (113 atoms): 1,260 to 6,532 s each on 4 vCPUs (AMD EPYC 9755).", "relaxations of the film with the guest taken out, in r²SCAN at the searches' cutoff, in our DFT code, 8 runs (112 atoms): 190 to 1,029 s each on 4 vCPUs (AMD EPYC 9755).", "single points in r²SCAN, with the search for lower states, in our DFT code, 8 runs (112 atoms): 69 to 456 s each on 8 vCPUs (AMD EPYC 9755).", "single points in r²SCAN, then r²SCAN+rVV10, then PBEsol, with the search for lower states, in our DFT code, 12 runs (112 to 113 atoms): 82 to 876 s each on 8 vCPUs (AMD EPYC, AMD EPYC 9755, Intel Xeon).", "single points in HSE06, then DD-PBE0, with the search for lower states, in our DFT code, 2 runs (112 atoms): 20 to 22 s each on one H200.", "single points in HSE06, then DD-PBE0, with the search for lower states, in our DFT code, 10 runs (113 atoms): 34 to 67 s each on one H100.", "the free atom in r²SCAN, in our DFT code (1 atoms): 367 s on 8 vCPUs (AMD EPYC).", "the free atom in r²SCAN+rVV10, in our DFT code (1 atoms): 169 s on 8 vCPUs (AMD EPYC).", "the free atom in PBEsol, in our DFT code (1 atoms): 37 s on 8 vCPUs (AMD EPYC).", "the free atom in HSE06, in our DFT code (1 atoms): 197 s on 8 vCPUs (AMD EPYC).", "the free atom in DD-PBE0, in our DFT code (1 atoms): 132 s on 8 vCPUs (AMD EPYC).", "the guest's own crystal, relaxed in r²SCAN, in our DFT code (2 atoms): 24 s on 8 vCPUs (AMD EPYC).", "the guest's own crystal, relaxed in r²SCAN+rVV10, in our DFT code (2 atoms): 17 s on 8 vCPUs (AMD EPYC).", "the guest's own crystal, relaxed in PBEsol, in our DFT code (2 atoms): 10 s on 8 vCPUs (AMD EPYC)."]}